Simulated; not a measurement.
{"formula": "ScSbTe3", "space_group": "Pnma", "property": "point defect", "of": {"defect": "Sn on Sb's site"}, "method": {"name": "HSE06 supercell at one k-point, with the atoms held where r²SCAN+rVV10 left them after a search in PBEsol, and corrected for its size", "program": "VASP 6.6.1, with our DFT code for the band gap and the permittivities, and pydefect 0.10.1 for the correction", "known_error": "Twenty donors' levels were 0.13 eV from measured ones on average, but the eight deeper than 0.1 eV were 0.3 off and the worst 1.2."}, "notes": ["Charges from +1 to −1 were calculated, in a supercell of 60 atoms whose images lie 10.5 Å apart. There, at one mean-value k-point, away from Γ, VASP relaxed eight defect structures with PBEsol, and then, with r²SCAN+rVV10, the best at each charge that the defect held. A relaxation stops, often at its first step in the second functional, once it is predicted to gain under 4 meV more in the first or 8 meV in the second, and that gain is counted. One that runs out of steps may have up to 50 meV left. The size correction (after Kumagai and Oba) uses a static permittivity of 19 to 35 by axis.", "Only the nearest neighbours are listed, so longer bonds may be left out.", "A shallow level's depth isn't the hybrid's own, since the model takes its mass and permittivity from the study in r²SCAN.", "The remaining notes are on the crystal's structure and ground state.", "Without spin–orbit coupling, a narrow gap in r²SCAN+rVV10 of a compound of Sb, Te, Hg or Tl can be too wide as well as too narrow.", "With spin–orbit coupling a gap in r²SCAN+rVV10 is usually too narrow, so it needn't be nearer the real one than the gap without."], "caution": "Some of these results are doubtful; see the notes after them.", "structure": {"cell": {"a": 10.54, "b": 4.187, "c": 14.708}, "sites": [["Sc", "4c", 0.1518, 0.25, 0.0357], ["Sb", "4c", 0.047, 0.25, 0.6447], ["Te", "4c", 0.1666, 0.25, 0.4688], ["Te", "4c", 0.2885, 0.25, 0.2102], ["Te", "4c", 0.4944, 0.25, 0.6212]], "relaxed_in": "r²SCAN+rVV10", "starting_structure": "a calculated one from the Alexandria database"}, "values": {"host_band_gap_eV": 1.15, "stable_charges": [0, -1], "transition_levels": [{"charges": "0/-1", "above_valence_band_eV": 0.01, "below_conduction_band_eV": 1.14, "kind": "shallow acceptor"}]}, "ground_state": {"method": "r²SCAN+rVV10", "program": "our DFT code", "energy_above_hull_meV_per_atom": 21, "magnetic_order": "none"}, "notes_on_the_results": {"notes": ["VASP then ran HSE06 on two of the defect's structures and on the perfect cell, with the atoms held. Those are the states that were stable in r²SCAN or might become so, and the hybrid hasn't tested any other charge. The valence-band top is the perfect cell's highest level, moved by r²SCAN's step from its k-point to the true top, and the gap of 1.2 eV is HSE06's by our DFT code. These values leave out spin–orbit coupling, which narrows the ground state's gap by 0.16 eV.", "As the Fermi level rises through the gap, the defect's charge goes from 0 to −1. (0/−1) is shallow: no deeper state of its hole was found, and a hydrogen-like model with a calculated band mass of 0.67 free-electron masses binds it by roughly 0.013 eV. No positive state was found to be stable in the gap.", "Counting from the valence-band top, the study from r²SCAN+rVV10's energies, in the same gap, has (0/−1) shallow, about 0.013 eV from the valence-band top by a hydrogen-like model.", "At a charge of −1, it has 6 Te at 2.98 to 3.48 Å, where Sb had 6 Te at 2.88 to 3.50 Å.", "In HSE06 some of the charge is in a band at a charge of 0, so that state is left out.", "These further numbers aren't settled. A state at a charge of 0 isn't counted, since some of the charge is in a band. If it is counted, then by HSE06's own states, at 0 and −1, (0/−1) lies 0.16 eV above the valence-band top. The energy of so spread a hole depends on the cell. At its one k-point, the perfect crystal's highest filled level lies 0.11 eV below the valence-band top, and the hole gains up to 0.07 eV by exchange with itself.", "The remaining notes are on the crystal's structure and ground state.", "The ground state's band edges weren't searched for again with spin–orbit coupling, so its gap with that may be too wide."]}, "run_times": {"this_property": ["Our DFT code, r²SCAN single point, 2 runs (20 atoms): 11 s (16 k-points) and 35 s (60 k-points) on 4 vCPUs.", "Our DFT code, r²SCAN single point with band energies, 2 runs (20 atoms, 48 k-points): 9 s (bands at 12 k-points) and 27 s (bands at 75 k-points) on 16 vCPUs (AMD EPYC).", "Our DFT code, r²SCAN single point with band energies (20 atoms, 32 k-points, bands at 4 k-points): 28 s on 4 vCPUs (Intel Xeon 6975P-C).", "Our DFT code, HSE06 single point with band energies (20 atoms, 24 k-points, bands at 5 k-points): 6.2 min on 32 vCPUs (AMD EPYC).", "Our DFT code, r²SCAN DFPT Γ-point phonons, permittivity and Born charges with their ground state (20 atoms, 48 k-points, 180-point k-mesh for the density and further k-points of its own for the field's response): 19 s on one H100 GPU.", "Our DFT code, r²SCAN DFPT Γ-point phonons with their ground state (20 atoms, 144 k-points): 6.0 min on 16 vCPUs (AMD EPYC).", "pydefect, finite-size charge corrections, 8 runs: 2 to 3 s each on 4 vCPUs (AMD EPYC), summing to 23 s.", "Its runs, timed or not, include those on the perfect crystal, and the semilocal search for the defect's structures."]}}